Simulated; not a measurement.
{"formula": "CaLa6In5", "space_group": "Immm", "property": "orbital make-up of the electronic states", "method": {"name": "r²SCAN, with Löwdin's projections of the states", "program": "our DFT code", "known_error": "In our tests on 61 crystals, our DFT code and VASP agreed within 0.05 eV on a centre and 1 point on a share nine times in ten, but another choice of orbitals often changes a share by 10 to 60% of itself, and typically moves a centre by 0.1 eV, or by 0.3 for an early metal's d and 0.7 for a metal's p."}, "notes": ["Our DFT code projects the states on free atoms' orbitals, made orthogonal by Löwdin's method, and our own script averages over energy, so counts and shares are approximate.", "A shell's centre is the mean energy of the middle 80% of its filled states, over all its element's atoms, and its marks are the means around their 10% and 90% points. Its count includes its share of the bonds, so a formally empty shell has one too.", "Energies are from the Fermi level, and states are counted down to −12 eV, or −17 for La 5d, In 5s and In 5p. A shell may have gaps between its marks, so its centre is a mean and needn't be a level. Weight in a distant band can pull a mark far out, and the centre too.", "Densities of states are of both spins, and are converged to about 5%, except beside narrow peaks and in dips. Those at the Fermi level are averaged over about 0.1 eV, so beside a steep edge they take in its tail.", "The rest of the states lies in shells that aren't named, such as most elements' outer s, or in no orbital, as between the atoms. Most metals' empty p shells aren't projected on, so their neighbours' counts and shares take in part of that weight.", "The empty d shell of Ca is projected on for the shares, and not for the counts.", "The d shells of Ca and La are wide enough to take in part of the neighbours' states, so their weight in the filled states and at the Fermi level can be too high.", "The f shell of La is empty in the free atom, so its count is mixed in from other states, and its weight in the filled states and at the Fermi level depends much on the projection.", "These states are calculated without spin–orbit coupling, which would split In 5p."], "structure": {"cell": {"a": 5.677, "b": 7.824, "c": 17.256}, "sites": [["Ca", "2a", 0, 0, 0], ["La", "4h", 0, 0.2255, 0.5], ["La", "8l", 0, 0.2577, 0.1768], ["In", "2d", 0.5, 0, 0.5], ["In", "4i", 0, 0, 0.3322], ["In", "4j", 0.5, 0, 0.1475]], "relaxed_in": "r²SCAN", "starting_structure": "a calculated one from the Alexandria database"}, "values": {"filled_shells": {"La 5d": {"electrons_per_atom": 2.2, "centre_eV": -1.56, "lower_mark_eV": -5.0, "upper_mark_eV": -0.2}, "La 4f": {"electrons_per_atom": 0.1, "centre_eV": -0.9, "lower_mark_eV": -2.9, "upper_mark_eV": -0.1}, "In 5s": {"electrons_per_atom": 1.2, "centre_eV": -5.32, "lower_mark_eV": -6.1, "upper_mark_eV": -4.0}, "In 5p": {"electrons_per_atom": 2.1, "centre_eV": -1.41, "lower_mark_eV": -2.9, "upper_mark_eV": -0.4}}, "states_at_the_fermi_level_per_eV_per_atom": 0.77, "mean_states_per_eV_per_atom_in_ranges_from_the_fermi_level": {"−1.5 to 0 eV": 0.84, "−0.3 to 0 eV": 0.79, "0 to 0.3 eV": 0.65, "0 to 1.5 eV": 1.3}, "shares_at_the_fermi_level_percent": {"La 5d": 63, "In 5p": 21, "La 4f": 6, "Ca 3d": 2, "In 5s": 2, "the rest": 5}, "states_at_the_fermi_level_per_eV_per_atom_of_its_element": {"Ca 3d": 0.23, "La 5d": 0.96, "La 4f": 0.092, "In 5s": 0.039, "In 5p": 0.39}}, "ground_state": {"method": "r²SCAN", "program": "our DFT code", "energy_above_hull_meV_per_atom": 61, "magnetic_order": "none"}, "notes_on_the_results": {"notes": ["Within 1.5 eV of the Fermi level the density of states, per eV and atom and averaged over about 0.1 eV, is highest (2.54) at the upper end of that range. Within 1.5 eV of the Fermi level it is lowest (0.59) at +0.15 eV."]}, "run_times": {"this_property": ["Our DFT code, r²SCAN single point with density of states, 2 runs (12 atoms, 7×7×7 k-mesh, 12×12×12 k-mesh for the density of states): 77 to 78 s each on 16 vCPUs (AMD EPYC).", "Of these, the runs added for the analysis of the shells (methods run: r²SCAN) used 21 vCPU-minutes.", "Of these, the runs added for the analysis of the Fermi level (methods run: r²SCAN) used 21 vCPU-minutes.", "A calculation may also rest on runs that weren't added for it."]}}